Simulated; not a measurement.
{"compound": "Ga2(C8H18As)2(Et)4", "formula": "C24H56As2Ga2", "g_per_mol": 634.0, "ligands_with_charges_guessed_from_their_bond_lengths": {"C8H18As": "CC(C)(C)[As-]C(C)(C)C, bound by 1 As to 2 metal atoms in the start", "Et": "C[CH2-], bound by 1 C in the start"}, "crystal": "This packing is hypothetical. The start is the measured structure of In2(C8H18As)2(Et)4 (at 100 K, Malik et al., 2005, doi:10.1039/b416944a; COD 7203697), with its In replaced by Ga. A real crystal of the compound, if there is one, may pack or join in another way, which would probably make it less volatile. As it's used here, it's in P2/c and is made of molecules, with 2 C24H56As2Ga2 in a primitive cell.", "method": "Plane-wave PAW DFT in VASP 6.6.1, at 520 eV, without spin–orbit coupling. rev-vdW-DF2 relaxed the crystal, with its cell and in its starting symmetry unless a mode at Γ proved clearly unstable, and the free molecule. r²SCAN-D4, r²SCAN+rVV10 and, in all but the dearest crystals, PBE0-D4 are single points on those structures. The compound is taken to stay this crystal and to evaporate whole: melting, other crystal forms, the loss of a ligand and decomposition weren't calculated, so a value doesn't show that it can be sublimed. Each molecule is in a cube that keeps it over 9 Å from its images, with a dipole correction. The crystal's k-mesh is 2×2×1 for its energies, in a primitive cell of 8.8×11.5×14.3 Å, and repeats over at least 10.5 Å for its relaxation. PBE0's exact exchange is cut off at 7 Å in both phases. No other size of molecule was tried in the vapour. Every method shares rev-vdW-DF2's harmonic vibrations. The crystal has no thermal expansion or disorder, which overstates the entropy of sublimation and the pressure. The gas is ideal, with one conformer and any mirror image. Above its melting point the real pressure is the liquid's, which is lower. The vibrations come from finite differences, of 0.015 Å in the gas and 0.015 Å in the crystal, in a cell of 336 atoms at one k-point, with Phonopy and no dipole–dipole correction. Imaginary modes count as real, and none as under 8 cm⁻¹. By our own approximation, each group that can turn has a weak further spring, so that its entropy tends to a free rotor's and doesn't grow without limit.", "known_errors": ["In a check against measurements, rev-vdW-DF2 met our marks for enthalpies and temperatures, but missed our mark for changes between like compounds. They're mostly halides, carbonyls, cyclopentadienyls and β-diketonates, with no amide or alkoxide. Some vibrations, single points and gases' shapes were redone after its first scores.", "On 69 measured crystals the enthalpy's mean error was 13% in rev-vdW-DF2, 13% in r²SCAN-D4, 19% in r²SCAN+rVV10 and 11% in PBE0-D4, with biases of +8%, +3%, +17% and +3%. Part of that is the measurements', as two of one compound differ by 13% on average, in the 39 that have several. In rev-vdW-DF2 the change between 92 like pairs was off by 14 kJ/mol (81% of its mean size), with the right sign in 40 of the 53 changes of 10 kJ/mol or more.", "On 29, the kelvins at which a measured pressure is reached were off by 8%, 12%, 8% and 12%, in that order of methods, and the pressures by a mean 1.0, 1.6, 1.0 and 1.7 powers of ten. For the 16 metal-organics, hypothetical packings included, log10 of the calculated pressure over the measured one averaged +1.2, +1.9, +0.1 and +2.4, and 9 M(acac)3's entropies of sublimation were 12 to 20% too high, which r²SCAN+rVV10's high enthalpies offset.", "Hypothetical packings were off by 24% in 25 enthalpies and 15% in 6 temperatures, in rev-vdW-DF2. The worst temperature, ZrBr4's, was off by -44%.", "A second DFT program, our DFT code, repeated 44 early crystals' static energies on the same structures. It differed by a mean 1.5% in r²SCAN+rVV10, but was always lower in rev-vdW-DF2: by 4 to 7% for compounds with carbon, and by up to 18% for halides.", "In small crystals, 680 eV (six tested) or finer grids (five) moved the static energies by 0.6% at most. Another 3 Å on the least vacuum and the mesh's least repeat (eleven) moved them by up to 0.3%, or 2% in SbI3. A larger cell for the vibrations moved six crystals' entropies by up to 1.6%, and their lowest optical modes by up to 7%, but in 39 whose first cell had forces of over 0.04 eV/Å it moved the entropy by up to 6%, and in 17 of those a low mode by 10 to 58%. ", "For a random 30 early molecules of over 35 atoms, a longer search of the gas's shapes, from another seed, gained at most 0.6 kJ/mol (0.3% of the static energy). "], "spin": {"net_unpaired_electrons": "0", "about": "No other spin of the crystal's own molecule was calculated. The monomer's spin was chosen separately."}, "sublimation": [{"change": "Ga2(C8H18As)2(Et)4, crystal → Ga2(C8H18As)2(Et)4, gas", "static_energy_kJ_per_mol": {"rev-vdW-DF2": 152.3, "r²SCAN-D4": 135.3, "r²SCAN+rVV10": 157.1, "PBE0-D4": 124.8, "range": "32.3 kJ/mol, 23% of their mean size"}, "enthalpy_at_298_K_kJ_per_mol": {"rev-vdW-DF2": 149.4, "r²SCAN-D4": 132.4, "r²SCAN+rVV10": 154.2, "PBE0-D4": 121.9, "range": "32.3 kJ/mol, 23% of their mean size"}, "entropy_at_298_K_and_1_bar_J_per_mol_K": 254, "zero_point_change_kJ_per_mol": -2.6}, {"change": "1/2 Ga2(C8H18As)2(Et)4, crystal → GaAsC12H28 (the monomer), gas", "static_energy_kJ_per_mol": {"rev-vdW-DF2": 160.7, "r²SCAN-D4": 156.8, "r²SCAN+rVV10": 169.3, "PBE0-D4": 158.9, "range": "12.5 kJ/mol, 8% of their mean size"}, "enthalpy_at_298_K_kJ_per_mol": {"rev-vdW-DF2": 153.7, "r²SCAN-D4": 149.8, "r²SCAN+rVV10": 162.3, "PBE0-D4": 152.0, "range": "12.5 kJ/mol, 8% of their mean size"}, "entropy_at_298_K_and_1_bar_J_per_mol_K": 260, "zero_point_change_kJ_per_mol": -7.3}], "vapour_pressure_over_the_crystal": {"°C": [25, 150, 200, 250], "log10_Pa": {"rev-vdW-DF2": [0.0], "r²SCAN-D4": [-4.9, 3.6, 5.0], "r²SCAN+rVV10": [-8.7, -0.7, 1.3, 2.9], "PBE0-D4": [-3.1, 3.2, 4.8, 6.0]}, "K_at_which_it_is_133_Pa_(1_Torr)": {"rev-vdW-DF2": 479, "r²SCAN-D4": 429, "r²SCAN+rVV10": 498, "PBE0-D4": 395, "range": "103 K, 23% of their mean size"}, "share_of_the_molecules_there": {"Ga2(C8H18As)2(Et)4": {"rev-vdW-DF2": 0.6, "r²SCAN-D4": 0.99, "r²SCAN+rVV10": 0.78, "PBE0-D4": 1.0}, "GaAsC12H28 (the monomer)": {"rev-vdW-DF2": 0.4, "r²SCAN-D4": 0.015, "r²SCAN+rVV10": 0.22, "PBE0-D4": 0.0002}}}, "parts_of_the_first_static_energy_kJ_per_mol": {"parting_the_rigid_molecules_in_rev-vdW-DF2": 162.6, "their_relaxing_in_the_gas_in_rev-vdW-DF2": -10.3, "the_D4_term_of_r²SCAN-D4": 100.6, "the_D4_term_of_PBE0-D4": 153.5}, "in_rev-vdW-DF2": {"mean_bonds_Å": {"relaxed_crystal": {"Ga–C": 2.018, "Ga–As": 2.573}, "gas": {"Ga–C": 2.015, "Ga–As": 2.571}}, "crystal": {"density_g_per_cm3": 1.446, "short_contacts_between_molecules_Å": {"C···H": 2.75, "H···H": 2.36, "C···C": 3.63}, "lowest_optical_modes_at_Γ_cm-1": "17 31 35 36 40 42 46 49 50 59 61 62", "space_group": "P2/c", "hall_symbol": "-P 2yc", "cell_Å_and_degrees": [8.826, 11.521, 16.695, 90.0, 120.951, 90.0], "fractional_sites": "As 0.5000 0.5717 0.2500; As 0.5000 0.8680 0.2500; Ga 0.5412 0.7191 0.3750; C 0.2698 0.3752 0.1403; C 0.2881 0.4129 0.2935; C 0.1222 0.5489 0.1602; C 0.1356 0.8905 0.1938; C 0.3147 0.0658 0.2759; C 0.2288 0.0250 0.1098; C 0.8034 0.7916 0.5701; C 0.3292 0.8077 0.4582; C 0.2831 0.4684 0.2089; C 0.2826 0.9713 0.2046; C 0.7869 0.7201 0.4887; C 0.3499 0.7045 0.4066; H 0.1426 0.3290 0.1117; H 0.3754 0.3099 0.1741; H 0.2747 0.4127 0.0808; H 0.4004 0.3534 0.3318; H 0.2941 0.4786 0.3429; H 0.1657 0.3619 0.2691; H 0.1317 0.6221 0.2050; H 0.0022 0.4990 0.1436; H 0.1030 0.5838 0.0943; H 0.0123 0.9412 0.1667; H 0.1663 0.8519 0.2608; H 0.1093 0.8198 0.1439; H 0.4080 0.1324 0.2801; H 0.3653 0.0300 0.3464; H 0.1884 0.1102 0.2547; H 0.3295 0.0841 0.1133; H 0.1059 0.0758 0.0845; H 0.2022 0.9579 0.0573; H 0.7693 0.8838 0.5516; H 0.9390 0.7894 0.6319; H 0.7151 0.7586 0.5931; H 0.4518 0.8256 0.5247; H 0.2241 0.7924 0.4744; H 0.2945 0.8884 0.4168; H 0.8186 0.6283 0.5103; H 0.8847 0.7492 0.4706; H 0.2218 0.6835 0.3439; H 0.3882 0.6264 0.4518"}, "gas": {"Ga2(C8H18As)2(Et)4": {"search": "The learned potential OrbMol-v2 relaxed 72 shaken starts, with any groups turned, and no other isomer tried. DFT relaxed the shape that it has in the crystal's start, and the potential's lowest. The second ended lower, by 5.7 kJ/mol.", "ligand_atoms_at_bonding_distance": "Ga has 2 As and 2 C (×2)", "dipole_D": 0.15, "symmetry_within_0.3_Å": {"symmetry_number": 1, "is_chiral": true}, "lowest_modes_cm-1": "33 44 59 63 68 72 76 78 80 86 90 92", "structure_Å": "As -1.355 -1.112 -0.014; As 1.289 1.076 -0.001; Ga -1.255 1.448 -0.044; Ga 1.191 -1.499 0.036; C -2.381 -3.322 -1.710; C -3.658 -1.157 -1.863; C -1.385 -1.345 -2.872; C -3.776 -1.941 1.527; C -1.758 -3.410 1.788; C -1.795 -1.128 2.816; C 1.443 1.388 -2.846; C 2.575 3.236 -1.608; C 3.651 0.968 -1.747; C 1.501 1.165 2.850; C 3.613 1.854 1.690; C 1.642 3.411 1.767; C -3.526 2.333 1.594; C -1.684 3.805 -1.747; C 3.312 -2.203 2.056; C 3.245 -3.044 -1.491; C -2.276 -1.797 -1.711; C -2.250 -1.969 1.620; C 2.326 1.729 -1.643; C 2.087 1.949 1.671; C -1.994 2.379 1.580; C -1.998 2.305 -1.706; C 1.827 -2.398 1.725; C 1.858 -2.408 -1.638; H -2.765 -3.660 -2.691; H -3.077 -3.692 -0.943; H -1.402 -3.801 -1.552; H -4.353 -1.452 -1.066; H -3.595 -0.059 -1.875; H -4.100 -1.477 -2.826; H -1.869 -1.622 -3.827; H -0.398 -1.827 -2.845; H -1.243 -0.255 -2.877; H -4.158 -2.612 0.745; H -4.161 -0.928 1.336; H -4.201 -2.284 2.489; H -0.665 -3.456 1.898; H -2.046 -4.053 0.945; H -2.206 -3.840 2.703; H -2.198 -0.107 2.772; H -0.698 -1.064 2.881; H -2.157 -1.597 3.750; H 1.989 1.625 -3.778; H 0.511 1.971 -2.844; H 1.183 0.319 -2.878; H 3.024 3.549 -2.569; H 3.276 3.527 -0.812; H 1.643 3.806 -1.475; H 4.180 1.283 -2.667; H 3.488 -0.117 -1.810; H 4.318 1.167 -0.897; H 1.844 1.620 3.797; H 1.820 0.113 2.845; H 0.401 1.193 2.849; H 3.985 2.212 2.668; H 4.077 2.482 0.916; H 3.967 0.821 1.555; H 2.030 4.025 0.942; H 2.023 3.843 2.711; H 0.546 3.501 1.777; H -3.953 2.755 0.669; H -3.953 2.903 2.437; H -3.904 1.300 1.677; H -0.599 3.994 -1.807; H -2.049 4.320 -0.844; H -2.147 4.305 -2.616; H 3.964 -2.493 1.219; H 3.617 -2.804 2.931; H 3.544 -1.154 2.295; H 4.024 -2.296 -1.272; H 3.554 -3.572 -2.410; H 3.267 -3.781 -0.672; H -1.583 1.984 2.521; H -1.657 3.429 1.513; H -1.659 1.812 -2.630; H -3.092 2.155 -1.663; H 1.206 -2.109 2.588; H 1.626 -3.472 1.553; H 1.841 -1.724 -2.501; H 1.117 -3.198 -1.861"}, "GaAsC12H28 (the monomer)": {"search": "The learned potential OrbMol-v2 relaxed 48 shaken starts, with its groups turned and its ligands swung about the metal. DFT relaxed the shape that it has in the crystal's start, and the potential's lowest. The second ended lower, by 1.7 kJ/mol.", "net_unpaired_electrons": 0, "ligand_atoms_at_bonding_distance": "Ga has 1 As and 2 C", "dipole_D": 1.17, "symmetry_within_0.3_Å": {"symmetry_number": 1, "is_chiral": true}, "lowest_modes_cm-1": "25 36 51 58 77 78 85 100 103 117 134 185", "structure_Å": "As -0.482 0.542 -0.916; Ga 0.300 -1.286 0.532; C 1.089 -2.962 -1.805; C 0.395 -2.872 3.047; C -2.940 0.456 0.520; C -1.309 1.996 1.640; C -2.425 2.667 -0.505; C 2.163 0.952 -1.913; C 1.077 3.044 -1.089; C 2.047 1.407 0.544; C 1.485 -2.626 -0.361; C -0.103 -1.541 2.475; C -1.839 1.499 0.297; C 1.315 1.562 -0.793; H 1.788 -3.680 -2.267; H 1.067 -2.065 -2.443; H 0.084 -3.410 -1.855; H -0.084 -3.732 2.554; H 0.188 -2.960 4.127; H 1.482 -2.991 2.914; H -3.795 0.920 1.045; H -2.590 -0.387 1.135; H -3.316 0.053 -0.435; H -2.138 2.441 2.224; H -0.544 2.777 1.521; H -0.882 1.181 2.242; H -1.684 3.456 -0.696; H -3.261 3.124 0.058; H -2.819 2.329 -1.477; H 3.146 1.458 -1.953; H 1.680 1.070 -2.896; H 2.350 -0.121 -1.752; H 0.522 3.545 -0.282; H 0.522 3.186 -2.029; H 2.050 3.561 -1.189; H 1.447 1.746 1.399; H 2.983 2.001 0.534; H 2.347 0.358 0.725; H 2.513 -2.217 -0.331; H 1.508 -3.536 0.261; H 0.371 -0.691 3.000; H -1.187 -1.420 2.642"}}}, "run_times": ["r²SCAN single point on a molecule, to choose its spin, in VASP (84 atoms): 74 s on 32 vCPUs (AMD EPYC).", "rev-vdW-DF2 relaxation of a crystal and its cell in VASP (168 atoms): 1,225 s on 16 vCPUs (Intel Xeon).", "rev-vdW-DF2 force constants of a crystal by finite differences in VASP, 16 runs (336 atoms): 2,224 to 3,637 s each on 32 vCPUs (AMD EPYC, Intel Xeon).", "phonons and free energies from the force constants, in Phonopy (168 atoms): 9 s on 4 vCPUs (Intel Xeon).", "single points on a crystal, up to r²SCAN+rVV10, in VASP (168 atoms): 423 s on 16 vCPUs (Intel Xeon).", "single points on a crystal, up to PBE0, in VASP (168 atoms): 1,996 s on 16 vCPUs (AMD EPYC).", "rev-vdW-DF2 single point on a molecule in its crystal's shape, in VASP (84 atoms): 164 s on 32 vCPUs (Intel Xeon).", "a search of a molecule's shapes, with the learned potential OrbMol-v2, 3 runs (42 to 84 atoms): 126 to 395 s each on 8 vCPUs (Intel Xeon).", "rev-vdW-DF2 relaxation of a molecule in VASP, 2 runs (84 atoms): 232 to 591 s each on 32 vCPUs (AMD EPYC).", "rev-vdW-DF2 force constants of a molecule by finite differences in VASP, 23 runs (84 atoms): 1,054 to 1,800 s each on 32 vCPUs (AMD EPYC, Intel Xeon).", "single points on a molecule, up to r²SCAN+rVV10, in VASP (84 atoms): 547 s on 32 vCPUs (AMD EPYC).", "single points on a molecule, up to PBE0, in VASP (84 atoms): 377 s on 32 vCPUs (Intel Xeon).", "r²SCAN single point on a molecule, to choose its spin, in VASP (42 atoms): 56 s on 16 vCPUs (Intel Xeon).", "rev-vdW-DF2 relaxation of a molecule in VASP, 2 runs (42 atoms): 407 to 658 s each on 16 vCPUs (AMD EPYC).", "rev-vdW-DF2 force constants of a molecule by finite differences in VASP, 6 runs (42 atoms): 1,609 to 2,375 s each on 16 vCPUs (AMD EPYC, Intel Xeon).", "single points on a molecule, up to r²SCAN+rVV10, in VASP (42 atoms): 367 s on 16 vCPUs (Intel Xeon).", "single points on a molecule, up to PBE0, in VASP (42 atoms): 349 s on 16 vCPUs (AMD EPYC)."]}